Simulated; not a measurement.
{"material": "A free film of polar orthorhombic (Pca2₁) ZrO2 with (011) faces, 6 layers of cations thick, at its crystal's own lattice, with 1 × (F⁻ added on the polarisation's positive face and O replaced by F on its negative one) in the cell", "series": ["A free film of polar orthorhombic (Pca2₁) ZrO2 with (011) faces, at its crystal's own lattice, with 1 × (F⁻ added on the polarisation's positive face and O replaced by F on its negative one) in the cell. What changes is the thickness.", "A free film of polar orthorhombic (Pca2₁) ZrO2 with (011) faces, 6 layers of cations thick, at its crystal's own lattice. What changes is what cancels the polarisation's bound charge.", "A free film of a compound in the phase polar orthorhombic (Pca2₁) with (011) faces, 6 layers of cations thick, at its crystal's own lattice, with 1 × (F⁻ added on the polarisation's positive face and O replaced by F on its negative one) in the cell. What changes is the compound."], "method": "Plane-wave PAW DFT in VASP 6.6.1, with static nuclei and a 600 eV cutoff, on a neutral periodic film of Zr12O23F2 with 14 Å of vacuum and a dipole correction. It was cut from the crystal's r²SCAN+rVV10 structure (indexed on a cell of 5.273, 5.062 and 5.085 Å at 90.0°, 90.0° and 90.0°), with a face of 5.273 × 7.175 Å at 90.0°. Energies are on a 2×1 k-mesh that is shifted off Γ. Levels are on a 2×2 one with Γ, which can miss a band's edge, and so are HSE06's energies, as differences from r²SCAN+rVV10's. One-shot HSE06 is HSE06's energy and levels on r²SCAN+rVV10's orbitals, without self-consistency. There is no vibrational energy, substrate or electrode. The learned potential PET-MAD, with an electrostatic term of ours, relaxed 768 arrangements of a face on 1 cut of the crystal, with the inside held, and then 30 whole films. With its steps, r²SCAN+rVV10 relaxed 2 structures, and this is the lowest that keeps the phase. The others ended +0.18 eV from it. No larger cell was searched, and no other phase unless the film fell into it. Every atom was free, with no symmetry. The other functionals' values are single points on that structure and on its crystal's. By our own marks, a film keeps its phase if at most a twentieth of its middle layers' bonds break, as few are new, and as vectors they lie within 0.35 Å of the crystal's on average. A bond that moves by over 1.2 Å counts as broken.", "known_errors": ["We have no measured energy for this sort of ending.", "The crystals' ionisation energies in HSE06, one-shot or self-consistent, against 9 from photoemission on oxides and GaN: 7% off on average (our mark is 10%), and 3 are too large in size; the changes between them are 71% off (mark 50%), and 24 of 27 go the right way. This missed our marks.", "A search with twice the effort, from another seed, found a lower form, by over 0.02 J/m², in 3 of 34 films with an ending or moved ions that keep their phase. The largest gain was 0.09 J/m², or 8% of their mean surface energy.", "The records give the forms so found, but a film with no such start may have missed as much.", "In PBEsol, Quantum ESPRESSO's energies for each area differ from VASP's by 1.1% on average, in 82 of our bare films.", "On average over the 319 of our bare ZrO2 films that had both, one-shot HSE06 differs from self-consistent HSE06 by 0.2% in the energy for each area, +0.05 eV (+0.6%) in the ionisation energy and +0.12 eV (+2.4%) in the gap."], "doubts": ["Some of these results are doubtful; see the notes after them."], "thickness_at_the_crystal's_density_nm": 1.08, "r²SCAN+rVV10_phase": "Of the 53 bonds that its middle has as cut, it has broken 0, and it has made 1 new. As vectors they lie 0.14 Å from the crystal's. The coordination there is 6.7. So it keeps its phase.", "energies": {"about": "The film's energy over that of its crystal and the gases, for the area of its two faces, so it's their mean. The cell takes up 2 HF and gives off 1 H2O, as free molecules at 0 K.", "surface_energy_J_per_m2": {"r²SCAN+rVV10": 1.124, "r²SCAN": 0.899, "PBEsol": 0.85, "LDA": 1.034, "one-shot HSE06": 0.822, "HSE06": 0.819, "spread_as_percent_of_the_main_value": 27}, "the_compound's_usual_phase": "monoclinic (P2₁/c)", "the_film's_energy_over_that_phase's_crystal_and_the_gases_meV_per_cation": {"r²SCAN+rVV10": 477.3, "r²SCAN": 403.7, "PBEsol": 386.9, "LDA": 447.1, "one-shot HSE06": 385.7, "HSE06": 384.9}, "its_own_crystal's_part_of_that_meV_per_cation": {"r²SCAN+rVV10": 34.8, "r²SCAN": 50.0, "PBEsol": 52.3, "LDA": 40.1, "one-shot HSE06": 62.4, "HSE06": 62.7}, "energy_of_the_change_from_the_bare_film_eV": {"for": "each pair of charges", "r²SCAN+rVV10": -4.175, "r²SCAN": -4.091, "PBEsol": -3.846, "LDA": -4.157, "one-shot HSE06": -3.898, "HSE06": -3.906, "methods_agree_on_the_sign": "yes"}}, "r²SCAN+rVV10_stress": {"about": "The film's stress beyond its crystal's, as the mean of its two faces. It's positive where a face would shrink, and x is along the cell's first axis.", "surface_stress_N_per_m": {"xx": -0.13, "yy": 3.5, "xy": 0.07}}, "r²SCAN+rVV10_polarisation": {"the_crystal's_bound_charge_by_formal_charges": "0.91 e on each face of the cell (39 μC/cm²), positive on the bottom", "opposite_charge_of_the_moved_ions_e": 1, "cations'_mean_shift_against_the_anions_along_x_y_and_the_normal_A": {"in_the_crystal": [0.0, 0.205, -0.204], "in_the_film's_middle": [0.019, 0.234, -0.209]}, "about_that_shift": "The film's is the crystal's, plus the mean change in each middle cation's offset from the centre of the 8 anions that are its nearest in the unstrained crystal.", "that_shift_in_the_middle_along_the_crystal's_as_percent_of_it": 108}, "levels_eV": {"the_top's_vacuum_over_the_bottom's": {"r²SCAN+rVV10": -1.86, "r²SCAN": -1.87, "PBEsol": -1.74, "LDA": -1.73, "HSE06": -2.01}, "about_the_edges": "Against the vacuum beside each face. The film's own edges are its last filled and first empty levels, wherever in the film they lie. The crystal's edges are those of the bulk, placed by the mean potential at the middle layers' cations, so they leave out surface states and confinement.", "the_film's_own_edges": {"r²SCAN+rVV10": {"top": {"ionisation_energy": 6.3, "electron_affinity": 2.32}, "bottom": {"ionisation_energy": 8.16, "electron_affinity": 4.19}, "gap": 3.98}, "one-shot HSE06": {"top": {"ionisation_energy": 7.05, "electron_affinity": 1.87}, "bottom": {"ionisation_energy": 8.91, "electron_affinity": 3.73}, "gap": 5.18}, "HSE06": {"top": {"ionisation_energy": 6.93, "electron_affinity": 1.91}, "bottom": {"ionisation_energy": 8.94, "electron_affinity": 3.92}, "gap": 5.01}}, "the_crystal's_edges": {"r²SCAN+rVV10": {"top": {"ionisation_energy": 6.6, "electron_affinity": 2.22}, "bottom": {"ionisation_energy": 8.46, "electron_affinity": 4.08}, "gap": 4.38}, "one-shot HSE06": {"top": {"ionisation_energy": 7.35, "electron_affinity": 1.74}, "bottom": {"ionisation_energy": 9.21, "electron_affinity": 3.6}, "gap": 5.61}, "HSE06": {"top": {"ionisation_energy": 7.29, "electron_affinity": 1.79}, "bottom": {"ionisation_energy": 9.3, "electron_affinity": 3.8}, "gap": 5.5}}, "change_in_the_crystal's_ionisation_energy_from_the_bare_film_as_the_faces'_mean": {"r²SCAN+rVV10": 1.05, "one-shot HSE06": 1.05, "HSE06": 1.1, "methods_agree_on_the_sign": "yes"}}, "r²SCAN+rVV10_structure": {"about": "Coordinations are Hoppe's effective ones, with their weighted bond lengths. An anion's charge is Bader's, with its hydrogens'. A face's anions are those down to 1.2 Å under its outer layer of cations.", "space_group_within_0.05_A": "P1", "its_cut_leaves_two_like_faces": false, "the_crystal": {"coordination": 6.8, "bond_A": 2.148, "bader_charge_e": 2.68, "anions": ["4 O on 3 cations at 2.12 Å, -1.33 e", "4 O on 4 cations at 2.19 Å, -1.35 e"]}, "layers_of_cations_from_the_top": {"coordination": [5.2, 6.8, 6.6, 6.8, 6.5, 5.5], "bond_A": [2.087, 2.151, 2.146, 2.151, 2.142, 2.084], "bader_charge_e": [2.63, 2.7, 2.67, 2.68, 2.66, 2.65]}, "spacings_between_them_A": [1.606, 1.903, 1.722, 1.997, 1.395], "their_changes_from_the_crystal's_percent": [-10.5, 6.1, -4.0, 11.3, -22.2], "each_face's_anions_and_any_foreign_ones_inside": {"top": ["1 F on 2 cations at 2.21 Å, -0.79 e", "1 O on 2 cations at 2.03 Å, -1.27 e", "3 O on 3 cations at 2.12 Å, -1.31 e"], "bottom": ["1 F on 1 cation at 1.91 Å, -0.70 e", "1 O on 2 cations at 1.99 Å, -1.25 e", "3 O on 3 cations at 2.11 Å, -1.30 e"]}, "cell_A": [[5.273, 0.0, 0.0], [0.0, 7.175, 0.0], [0.0, 0.0, 25.4]], "fractional_positions": {"O": "0.4266 0.4791 0.7251; 0.2671 0.0027 0.7068; 0.7358 0.9630 0.6970; 0.1271 0.7119 0.6546; 0.2235 0.2549 0.6355; 0.6378 0.6506 0.6330; 0.7231 0.2213 0.6244; 0.3630 0.9653 0.5873; 0.8681 0.9009 0.5654; 0.2647 0.5104 0.5646; 0.7587 0.4683 0.5530; 0.1261 0.2209 0.5154; 0.6158 0.1328 0.4940; 0.2382 0.7635 0.4919; 0.7375 0.7221 0.4812; 0.8454 0.3822 0.4337; 0.3105 0.4745 0.4309; 0.2520 0.0206 0.4204; 0.7540 0.9751 0.4079; 0.6770 0.6241 0.3621; 0.1678 0.7396 0.3612; 0.2509 0.2555 0.3454; 0.7655 0.2441 0.3424", "F": "0.8801 0.3794 0.7027; 0.9894 0.9439 0.2749", "Zr": "0.4565 0.7397 0.6963; 0.5076 0.2230 0.6938; 0.0097 0.9929 0.6388; 0.9644 0.4756 0.6248; 0.4621 0.2358 0.5596; 0.5327 0.7413 0.5542; 0.0312 0.5077 0.4944; 0.9620 0.9885 0.4837; 0.4681 0.7527 0.4147; 0.5244 0.2343 0.4062; 0.0017 0.4776 0.3645; 0.0209 0.0223 0.3466"}}, "notes_on_the_results": {"doubts": ["The bare film that its change counts from is only metastable, 0.50 J/m² over one that has left the phase, in r²SCAN+rVV10."]}, "run_times": ["a crystal's r²SCAN+rVV10 relaxation in VASP, with steps from PET-MAD, 10 runs (12 to 24 atoms): 274 to 1,537 s each on 16 vCPUs (AMD EPYC, Intel Xeon).", "a search of the faces with the learned potential PET-MAD, 5 runs (36 to 37 atoms): 238 to 857 s each on 16 vCPUs (AMD EPYC).", "a film's r²SCAN+rVV10 relaxation in VASP, with steps from PET-MAD, 8 runs (36 to 37 atoms): 399 to 2,315 s each on 16 vCPUs (AMD EPYC, Intel Xeon).", "relaxations with the learned potential PET-MAD, 2 runs (36 to 37 atoms): 31 to 54 s each on 8 vCPUs (AMD EPYC, Intel Xeon).", "a film's single points in VASP, in r²SCAN+rVV10, r²SCAN, PBEsol and the LDA, with Bader's charges by critic2, 2 runs (36 to 37 atoms): 364 to 416 s each on 16 vCPUs (Intel Xeon).", "a film's one-shot HSE06 single point in VASP, after one in r²SCAN+rVV10, 2 runs (36 to 37 atoms): 416 to 578 s each on 16 vCPUs (AMD EPYC).", "a film's HSE06 single point in VASP, after one in r²SCAN+rVV10, 2 runs (36 to 37 atoms): 2,559 to 2,862 s each on 32 vCPUs (AMD EPYC).", "a crystal's single points in VASP, in r²SCAN+rVV10, r²SCAN, PBEsol and the LDA, with Bader's charges by critic2 (12 atoms): 174 s on 8 vCPUs (AMD EPYC).", "a crystal's one-shot HSE06 single point in VASP, after one in r²SCAN+rVV10, 3 runs (12 atoms): 171 to 197 s each on 8 vCPUs (AMD EPYC).", "a crystal's HSE06 single point in VASP, after one in r²SCAN+rVV10, 3 runs (12 atoms): 850 to 1,197 s each on 32 vCPUs (AMD EPYC).", "a crystal's single points in VASP, in r²SCAN+rVV10, r²SCAN, PBEsol and the LDA, with Bader's charges by critic2, 2 runs (12 atoms): 179 to 240 s each on 16 vCPUs (AMD EPYC).", "a crystal's r²SCAN+rVV10 relaxation in VASP, with steps from PET-MAD, 2 runs (12 atoms): 330 to 446 s each on 8 vCPUs (Intel Xeon).", "a molecule's r²SCAN+rVV10 relaxation in VASP, and its single points in the other functionals, 2 runs (2 to 3 atoms): 457 to 496 s each on 16 vCPUs (AMD EPYC)."]}